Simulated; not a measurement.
{"formula": "AuInSn", "space_group": "Pnma", "property": "optical response and colour of a metal", "method": {"name": "r²SCAN", "program": "dft", "known_error": "In our tests on 21 metals, its reflectance near 633 nm missed the measured one by 4 percentage points in the median, but by 19 to 28 in copper, TiN and AuAl₂, and in an earlier test by 38 in VN."}, "notes": ["The spectrum is that of independent particles, without local fields or spin–orbit coupling. The free electrons' damping isn't calculated, but taken as 0.1 eV. The transitions between bands are smeared by 0.1 eV, and their lifetimes, which would smooth peaks and dips, are left out.", "A reflectance is a flat surface's at normal incidence, and the colour is that of its mirror reflection in daylight. They and ε are means over polarisations. The film is free-standing and has that mean ε, and the sunlight is AM1.5G. The sphere is far smaller than the wavelength, and a value for a range is a mean over photon energy. The dip is the lowest clear local minimum from 390 to 750 nm, and its place is only rough.", "r²SCAN puts the filled d bands of Au too high, so any transitions from them begin too low, in a true metal by some tenths of an eV.", "The lowest plasmon is taken as the first energy at which ε₁ rises through zero with an ε₂ under 2, or under 5 if that zero is sharp. The strongest peak of energy loss can lie far higher. Over 8 eV ε₁ often grazes zero, so the plasmon can be many eV wide, and another zero could have counted. Its energy hasn't been tested against measurement.", "The remaining notes are on the crystal's structure and ground state.", "r²SCAN puts grey tin, the reference for Sn, about 0.1 eV per atom too far below white tin, the metal (against the real difference in Mehl et al., arXiv:2010.07168). So a metal's formation energy can be about 0.1 eV too high for each Sn atom, as our fit to measured intermetallics also finds, with a wide scatter. That changes its energy above the hull only where elemental Sn is a competing phase."], "structure": {"cell": {"a": 9.474, "b": 4.672, "c": 6.607}, "sites": [["Au", "4c", 0.1231, 0.25, 0.2434], ["In", "4c", 0.3795, 0.25, 0.9977], ["Sn", "4c", 0.3688, 0.25, 0.4933]], "relaxed_in": "r²SCAN", "starting_structure": "a calculated one from the Alexandria database"}, "values": {"unscreened_plasma_energy_of_free_electrons_eV": 6.09, "least_unscreened_plasma_energy_over_polarisations_eV": 5.86, "polarisation_of_plasmon_and_onset": "none, as they are those of the mean ε", "lowest_plasmon_eV": 12.65, "interband_onset_eV": null, "reflectance_percent": {"450 nm": 68, "550 nm": 77, "633 nm": 75, "650 nm": 74}, "permittivity_at_633_nm": {"ε1": -23, "ε2": 34}, "dip_in_reflectance": {"wavelength_nm": 420, "reflectance_percent": 66}, "interband_ε2": {"0.5 eV": 69, "0.75 eV": 55, "1 eV": 36, "1.25 eV": 32, "1.5 eV": 40, "2 eV": 32, "3 eV": 13, "5 eV": 3.7}, "plasmonic_quality_−ε1/ε2_at_633_nm": 0.67, "colour_CIELAB": {"L*": 90, "a*": -3, "b*": 6, "C*": 7}, "sunlight_absorbed_by_an_opaque_piece_percent": 26, "daylight_through_a_10_nm_film_percent": 15, "width_of_hyperbolic_range_eV": 0.0, "absorption_of_a_small_sphere_in_water_um2_per_um3": {"400 to 700 nm": 11, "700 to 1350 nm": 3.4}, "mean_interband_ε2_from_800_to_2500_nm": 44}, "ground_state": {"method": "r²SCAN", "program": "dft", "energy_above_hull_meV_per_atom": 17, "magnetic_order": "none"}, "notes_on_the_results": {"notes": ["The free electrons' plasma energy is 6.09 eV (6.3 along a, 5.9 along b and 6.0 along c). With the transitions between bands, the lowest plasmon lies at 12.65 eV, where the mean ε₁ rises through zero and ε₂, with the free electrons' part, is 0.78.", "Up to 8 eV, the mean ε₂ of the transitions between bands has a local peak of 43 at 1.7 eV. It is already over 1 at 0.3 eV, the lowest energy that is looked at, so no onset is given. A clear window, in which it stays under 1 just above the plasmon, is looked for only where the plasmon lies under 5 eV.", "At 633 nm, depending on the polarisation, it reflects 75% along a, 74% along b and 76% along c, a contrast of 2 points.", "The absorption of a small sphere of it in water has no strong, clear peak between 0.5 and 5 eV, but rises to 137 μm² per μm³ by 5 eV. The sphere's plasmon needs ε₁ near −3.5 and a small ε₂."]}, "run_times": {"this_property": ["r²SCAN single point with independent-particle optics (12 atoms, 210 k-points, 105-point k-mesh for the optics, 176 bands, k·p interpolation between the k-points): 3.5 min on 4 vCPUs (Intel Xeon)."]}}